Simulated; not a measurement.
{"formula": "Ba2AsSe3Br", "space_group": "Pnma", "property": "point defect", "of": {"defect": "Br on Se's site", "site": ["Se", "8d", 0.209, 0.0017, 0.4175]}, "method": {"name": "HSE06 supercell at one k-point, with the atoms held where r²SCAN+rVV10 left them after a search in PBEsol, and corrected for its size", "program": "VASP 6.6.1, with our DFT code for the band gap and the permittivities, and pydefect 0.10.1 for the correction"}, "notes": ["Charges from +1 to −1 were calculated, in a supercell of 56 atoms whose images lie 12.3 Å apart. There, at one mean-value k-point, away from Γ, VASP relaxed twelve defect structures with PBEsol, and then, with r²SCAN+rVV10, the best at each charge that the defect held. A relaxation stops, often at its first step in the second functional, once it is predicted to gain under 4 meV more in the first or 8 meV in the second, and that gain is counted. One that runs out of steps may have up to 50 meV left. The size correction (after Kumagai and Oba) uses a static permittivity of 9 to 25 by axis. Of two sites it is on the one that is lowest at a charge of +1, by 0.01 eV in PBEsol. Its other charges were started only there, and on another site its levels may differ.", "Only the nearest neighbours are listed, so longer bonds may be left out.", "The remaining notes are on the crystal's structure and ground state.", "The gap in r²SCAN+rVV10 is typically 20 to 30% too narrow, by our tests."], "caution": "Some of these results are doubtful; see the notes after them.", "structure": {"cell": {"a": 12.281, "b": 7.091, "c": 9.993}, "sites": [["Ba", "4c", 0.1291, 0.25, 0.1421], ["Ba", "4c", 0.1592, 0.25, 0.6901], ["As", "4c", 0.4117, 0.25, 0.9715], ["Se", "4c", 0.395, 0.25, 0.2089], ["Se", "8d", 0.209, 0.0017, 0.4175], ["Br", "4c", 0.4479, 0.25, 0.6081]], "relaxed_in": "r²SCAN+rVV10", "starting_structure": "a calculated one from the Open Quantum Materials Database"}, "values": {"host_band_gap_eV": 2.59, "stable_charges": [1, 0, -1], "transition_levels": [{"charges": "+1/0", "above_valence_band_eV": 1.07, "below_conduction_band_eV": 1.52}, {"charges": "0/-1", "above_valence_band_eV": 1.51, "below_conduction_band_eV": 1.08}]}, "ground_state": {"method": "r²SCAN+rVV10", "program": "our DFT code", "energy_above_hull_meV_per_atom": 0, "magnetic_order": "none"}, "notes_on_the_results": {"notes": ["VASP then ran HSE06 on three of the defect's structures and on the perfect cell, with the atoms held. Those are the states that were stable in r²SCAN or might become so, and the hybrid hasn't tested any other charge. The valence-band top is the perfect cell's highest level, moved by r²SCAN's step from its k-point to the true top, and the gap of 2.6 eV is HSE06's by our DFT code.", "As the Fermi level rises through the gap, the defect's charge goes from +1 to 0, then −1. (+1/0) lies 1.07 eV above the valence-band top and 1.52 eV below the conduction-band bottom. (0/−1) lies 1.51 eV above the valence-band top and 1.08 eV below the conduction-band bottom.", "Counting from the valence-band top, the study from r²SCAN+rVV10's energies, in the same gap, has (+1/0) at 0.98 eV; (0/−1) at 1.45 eV.", "At a charge of +1, it has 1 As at 2.60 Å and 3 Ba at 3.39 to 3.44 Å, where Se had 1 As at 2.38 Å and 3 Ba at 3.30 to 3.41 Å. At a charge of 0, with one unpaired electron and 55% of the atoms' spin on one As, it has 4 Ba at 3.25 to 3.46 Å, 1 As at 3.47 Å, 4 Se at 3.48 to 3.77 Å and 1 Br at 3.84 Å, where Se had 1 As at 2.38 Å, 4 Ba at 3.30 to 3.49 Å, 4 Se at 3.52 to 3.65 Å and 1 Br at 3.92 Å, and one As atom has moved 1.1 Å away from the defect's site. At a charge of −1, it has 4 Ba at 3.24 to 3.47 Å, 4 Se at 3.45 to 3.74 Å, 1 As at 3.62 Å and 1 Br at 3.90 Å, where Se had 1 As at 2.38 Å, 4 Ba at 3.30 to 3.49 Å, 4 Se at 3.52 to 3.65 Å and 1 Br at 3.92 Å, and one As atom has moved 1.2 Å away from the defect's site.", "HSE06 often makes so wide a gap too narrow, by a few tenths of an eV or, in the widest, by over 2 eV, so levels may lie further from one edge or both than is given, and one just inside the true gap may be missed."], "on_the_method": {"known_error": "This sort of defect wasn't checked systematically, but donors' levels deeper than 0.1 eV were 0.3 eV from measured ones on average, and anion vacancies' 0.5 eV."}}, "run_times": {"this_property": ["Our DFT code, r²SCAN single point (28 atoms, 12 k-points): 19 s on 4 vCPUs (Intel Xeon).", "Our DFT code, r²SCAN single point (28 atoms, 54 k-points): 11 s on 16 vCPUs (AMD EPYC).", "Our DFT code, r²SCAN single point with band energies, 3 runs (28 atoms): from 14 s (24 k-points, bands at 4 k-points) to 52 s (12 k-points, bands at 49 k-points) on 16 vCPUs (Intel Xeon), summing to 99 s.", "Our DFT code, HSE06 single point with band energies (28 atoms, 12 k-points, bands at 3 k-points): 6.1 min on 32 vCPUs (Intel Xeon).", "Our DFT code, r²SCAN DFPT Γ-point phonons, permittivity and Born charges with their ground state (28 atoms, 24 k-points, 72-point k-mesh for the density and further k-points of its own for the field's response): 9.6 min on 16 vCPUs (Intel Xeon).", "Our DFT code, r²SCAN DFPT Γ-point phonons with their ground state (28 atoms, 72 k-points): 7.7 min on 16 vCPUs (Intel Xeon).", "pydefect, finite-size charge corrections, 13 runs: 2 to 3 s each on 4 vCPUs, summing to 29 s.", "Its runs, timed or not, include those on the perfect crystal, and the semilocal search for the defect's structures."]}}